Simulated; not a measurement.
{"formula": "ScSnNbO6", "space_group": "P4_2nm", "property": "orbital make-up of the electronic states", "method": {"name": "r²SCAN, with Löwdin's projections of the states", "program": "our DFT code", "known_error": "In our tests on 61 crystals, our DFT code and VASP agreed within 0.05 eV on a centre and 1 point on a share nine times in ten, but another choice of orbitals often changes a share by 10 to 60% of itself, and typically moves a centre by 0.1 eV, or by 0.3 for an early metal's d and 0.7 for a metal's p."}, "notes": ["Our DFT code projects the states on free atoms' orbitals, made orthogonal by Löwdin's method, and our own script averages over energy, so counts and shares are approximate.", "A shell's centre is the mean energy of the middle 80% of its filled states, over all its element's atoms, and its marks are the means around their 10% and 90% points. Its count includes its share of the bonds, so a formally empty shell has one too.", "What a shell has below the lowest energy that is counted, as in the 2s bands of N, O and F, is left out, so its count can be short.", "Energies are from the valence-band top, and states are counted down to −12 eV, or −17 for Sn 5s. A shell may have gaps between its marks, so its centre is a mean and needn't be a level. Weight in a distant band can pull a mark far out, and the centre too.", "The shares of the highest filled and the lowest empty state are means over any states that are degenerate with them. Those within 0.3 eV can differ, since a flatter band nearby can outweigh that state.", "The rest of the states lies in shells that aren't named, such as most elements' outer s, or in no orbital, as between the atoms. Most metals' empty p shells aren't projected on, so their neighbours' counts and shares take in part of that weight.", "The d shell of Sc is wide enough to take in part of the neighbours' states, so its weight in the filled states can be too high.", "These states are calculated without spin–orbit coupling, which would split Sn 5p.", "The remaining notes are on the crystal's structure and ground state.", "The gap in r²SCAN is typically 20 to 30% too narrow, by our tests."], "values": {"filled_shells": {"Sc 3d": {"electrons_per_atom": 1.1, "centre_eV": -2.9, "lower_mark_eV": -5.0, "upper_mark_eV": -1.3}, "Sn 5s": {"electrons_per_atom": 0.6, "centre_eV": -6.67, "lower_mark_eV": -7.0, "upper_mark_eV": -4.5}, "Sn 5p": {"electrons_per_atom": 0.8, "centre_eV": -4.25, "lower_mark_eV": -5.2, "upper_mark_eV": -2.2}, "Nb 4d": {"electrons_per_atom": 2.4, "centre_eV": -3.89, "lower_mark_eV": -5.5, "upper_mark_eV": -2.1}, "O 2p": {"electrons_per_atom": 5.0, "centre_eV": -2.45, "lower_mark_eV": -4.9, "upper_mark_eV": -0.8}}, "shares_within_0.3_eV_of_the_valence_band_top_percent": {"O 2p": 99, "the rest": 1}, "shares_within_0.3_eV_of_the_conduction_band_bottom_percent": {"Nb 4d": 58, "Sn 5s": 16, "O 2p": 13, "Sc 3d": 8, "Sn 5p": 1, "the rest": 3}, "shares_of_the_highest_filled_state_percent": {"O 2p": 99}, "shares_of_the_lowest_empty_state_percent": {"Nb 4d": 58, "Sn 5s": 18, "O 2p": 11, "Sc 3d": 9, "the rest": 4}}, "structure": {"cell": {"a": 4.772, "c": 9.456}, "sites": [["Sc", "2a", 0, 0, 0], ["Sn", "2a", 0, 0, 0.3318], ["Nb", "2a", 0, 0, 0.668], ["O", "4c", 0.1896, 0.1896, 0.5033], ["O", "4c", 0.1944, 0.1944, 0.8227], ["O", "4c", 0.2032, 0.2032, 0.1692]], "relaxed_in": "r²SCAN", "starting_structure": "a calculated one from the Alexandria database"}, "ground_state": {"method": "r²SCAN", "program": "our DFT code", "energy_above_hull_meV_per_atom": 47, "magnetic_order": "none"}, "run_times": {"this_property": ["Our DFT code, r²SCAN single point with density of states (18 atoms, 108 k-points, 864-point k-mesh for the density of states): 32 s on 16 vCPUs (AMD EPYC)."]}}